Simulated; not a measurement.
{"series": "Ions by the loss of Cl from GaCl2L (L neutral), in the gas", "what_changes": "the ligand L", "about": "These values are gathered from the members' own records, and the series may have further members that aren't given here. A pair of members is compared in the methods that have both. The methods disagree on it if two put it in opposite orders, each by more than any stated margin, and it's otherwise too close to tell if one is within that margin. Signs are counted likewise. A percentage is null where the mean size is within the margin. Agreement between methods doesn't show that they're right.", "quantities": [{"quantity": "the threshold at 0 K of dissociative attachment, with the electron on what is lost, in eV"}, {"quantity": "the threshold at 0 K of dissociative ionisation, in eV", "methods_and_checks": ["A threshold is the least energy that an electron has to bring for the parts at rest, with no barrier or resonance calculated, and a negative one means that the step gives out energy. Single points in PySCF, in a triple-zeta basis with diffuse functions (quadruple zeta for CCSD(T)), on ωB97X-D3(BJ) structures, with a shared spin–orbit shift and, unless the value is vertical, zero-point energy. A member may never have been made. Each ion has the lowest form that any start reached. Other isomers weren't searched for, and may lie lower. The check that follows covers only the members that are marked as within it. On 16 measured thresholds of dissociative ionisation (of halomethanes, three hydrides and three carbonyls), ωB97M-V is off by a mean of 0.25 eV (2.1%), which passes the limit of 3% that was set beforehand, as do its trends."], "members": [{"member": "e⁻ + GaCl2(PH3) → GaCl(PH3)⁺ + Cl + 2 e⁻ (L = PH3, phosphine)", "ωB97M-V": 10.63, "PBE0-D3(BJ)": 10.6, "r²SCAN-D4": 10.7, "B2GP-PLYP-D3(BJ)": 10.55, "CCSD(T)": 10.64}, {"member": "e⁻ + GaCl2(AsH3) → GaCl(AsH3)⁺ + Cl + 2 e⁻ (L = AsH3, arsine)", "ωB97M-V": 10.64, "PBE0-D3(BJ)": 10.62, "r²SCAN-D4": 10.73, "B2GP-PLYP-D3(BJ)": 10.57, "CCSD(T)": 10.64}, {"member": "e⁻ + GaCl2(NH3) → GaCl(NH3)⁺ + Cl + 2 e⁻ (L = NH3, ammine)", "ωB97M-V": 10.65, "PBE0-D3(BJ)": 10.63, "r²SCAN-D4": 10.74, "B2GP-PLYP-D3(BJ)": 10.6, "CCSD(T)": 10.68}, {"member": "e⁻ + GaCl2(NMe3) → GaCl(NMe3)⁺ + Cl + 2 e⁻ (L = NMe3, trimethylamine)", "ωB97M-V": 10.34, "PBE0-D3(BJ)": 10.29, "r²SCAN-D4": 10.39, "B2GP-PLYP-D3(BJ)": 10.26, "CCSD(T)": 10.35}, {"member": "e⁻ + GaCl2(OH2) → GaCl(OH2)⁺ + Cl + 2 e⁻ (L = OH2, aqua)", "ωB97M-V": 10.94, "PBE0-D3(BJ)": 10.93, "r²SCAN-D4": 11.05, "B2GP-PLYP-D3(BJ)": 10.86, "CCSD(T)": 10.94}], "agreement": {"margin": 0.05, "all methods": {"on_each_member's_sign": {"agree": 5, "disagree": 0}, "on_each_pair's_order": {"agree": 7, "disagree": 0, "too_close_to_tell": 3}}, "PBE0-D3(BJ) against ωB97M-V": {"on_each_member's_sign": {"agree": 5, "disagree": 0}, "on_each_pair's_order": {"agree": 7, "disagree": 0, "too_close_to_tell": 3}, "mean_difference": -0.026, "mean_absolute_difference_as_percent_of_the_mean_size": 0.2, "mean_absolute_difference_in_changes_between_members_as_percent_of_their_mean_size": 7.4}, "r²SCAN-D4 against ωB97M-V": {"on_each_member's_sign": {"agree": 5, "disagree": 0}, "on_each_pair's_order": {"agree": 7, "disagree": 0, "too_close_to_tell": 3}, "mean_difference": 0.082, "mean_absolute_difference_as_percent_of_the_mean_size": 0.8, "mean_absolute_difference_in_changes_between_members_as_percent_of_their_mean_size": 11.5}, "B2GP-PLYP-D3(BJ) against ωB97M-V": {"on_each_member's_sign": {"agree": 5, "disagree": 0}, "on_each_pair's_order": {"agree": 7, "disagree": 0, "too_close_to_tell": 3}, "mean_difference": -0.072, "mean_absolute_difference_as_percent_of_the_mean_size": 0.7, "mean_absolute_difference_in_changes_between_members_as_percent_of_their_mean_size": 5.7}, "CCSD(T) against ωB97M-V": {"on_each_member's_sign": {"agree": 5, "disagree": 0}, "on_each_pair's_order": {"agree": 7, "disagree": 0, "too_close_to_tell": 3}, "mean_difference": 0.01, "mean_absolute_difference_as_percent_of_the_mean_size": 0.1, "mean_absolute_difference_in_changes_between_members_as_percent_of_their_mean_size": 5.7}}}, {"quantity": "the threshold at 0 K of dissociative attachment, with the electron on what remains, in eV"}]}